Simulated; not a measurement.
{"formula": "C12H28O4P2PtS4", "space_group": "P-1", "property": "relaxed structure and formation energy", "method": {"name": "r²SCAN+rVV10", "program": "dft", "known_error": "On molecular and organic crystals with hydrogen in our tests, none with a Hubbard U, it put 14 formation energies 0.1 eV per atom below their measured enthalpies, and made volumes 5% too small, on average. Its competing phases and elements may have used any of our builds. Put on one zero, their energies agreed within 0.13 meV per atom in nine of ten, but about one magnetic run in fifty ended in another state."}, "notes": ["The values with spin–orbit coupling rest on a further run, with no atom moved. All the others leave it out.", "The hull is built from a list of measured and predicted phases of these elements, in the same method. Most of those were relaxed by a learned potential and then loosely by DFT, which in a few left the potential's cell as it was.", "In our tests the cohesive energies of 22 transition metals missed by 0.4 eV per atom on average, and a compound carries its elements' errors in proportion.", "The formation energy leaves out zero-point energy, which matters with so much hydrogen.", "The cohesive energy is relative to free atoms, and not to free molecules.", "An organic compound can lie far above the hull and still keep, since its bonds change only over high barriers.", "The groups are judged by their atoms' distances, and leave out bonds to metals.", "A label such as H1 counts that element's sites, in the structure's order.", "Our list of phases has no other structure of this formula, so none was compared.", "In a crystal of molecules, the gap in r²SCAN+rVV10 was typically 35 to 45% narrower than by G₀W₀ in our tests."], "values": {"formation_energy_eV_per_atom": -0.384, "energy_above_hull_meV_per_atom": 72, "cohesive_energy_eV_per_atom": 4.2, "band_gap_eV": 2.71, "gap_is_direct": false, "least_direct_gap_eV": 2.82, "density_g_per_cm3": 1.96, "volume_Å3_per_atom": 10.3, "magnetic_order": "none", "formation_energy_with_spin_orbit_eV_per_atom": -0.382, "band_gap_with_spin_orbit_eV": 2.63, "least_direct_gap_with_spin_orbit_eV": 2.74, "covalent_groups_of_non_metals_per_formula_unit": {"C6H14O2PS2": 2}, "dimensions_of_bonding": 0, "is_polar": false, "nearest_neighbours_Å": {"H–C": 1.09, "C–O": 1.47, "P–O": 1.58, "P–S": 2.02, "Pt–S": 2.34}, "neighbours": {"Pt": "4 S (2 at 2.34 and 2 at 2.35 Å) [PtS₄ square, angles 83 to 97°]", "H1, H2, H3, H4, H5, H6, H7, H8, H9, H10, H11, H12, H13 and H14": "1 C at 1.09 Å", "C1, C3, C5 and C6": "3 H at 1.09 Å and 1 C at 1.51 Å", "C2 and C4": "1 H at 1.09 Å, 1 O at 1.47 to 1.48 Å and 2 C at 1.51 Å", "P": "2 O at 1.58 Å (97° apart) and 2 S at 2.02 Å", "O1 and O2": "1 C at 1.47 to 1.48 Å and 1 P at 1.58 Å (C–O–P 119°)", "S1 and S2": "1 P at 2.02 Å and 1 Pt at 2.34 to 2.35 Å (P–S–Pt 87 to 88°)"}, "lowest_mixture_of_other_formulas": [{"formula": "CH4", "space_group": "I-43m", "share_of_atoms": 0.523, "formation_energy_eV_per_atom": -0.258, "structure_is_from": "the Materials Project"}, {"formula": "CH5PO3", "space_group": "P2_1/c", "share_of_atoms": 0.261, "formation_energy_eV_per_atom": -1.091, "structure_is_from": "the Materials Project"}, {"formula": "C", "share_of_atoms": 0.105}, {"formula": "PtS2", "space_group": "P-3m1", "share_of_atoms": 0.059, "formation_energy_eV_per_atom": -0.444, "structure_is_from": "the Materials Project"}, {"formula": "P2S7", "space_group": "P-1", "share_of_atoms": 0.029, "formation_energy_eV_per_atom": -0.174, "structure_is_from": "the Materials Project"}, {"formula": "P4S10", "space_group": "P-1", "share_of_atoms": 0.023, "formation_energy_eV_per_atom": -0.209, "structure_is_from": "the Materials Project"}], "energy_above_that_mixture_meV_per_atom": 72}, "structure": {"cell": {"a": 6.161, "b": 8.22, "c": 10.717, "alpha": 101.08, "beta": 95.54, "gamma": 96.51}, "sites": [["Pt", "1a", 0, 0, 0], ["H", "2i", 0.0104, 0.4235, 0.3135], ["H", "2i", 0.0234, 0.1691, 0.4894], ["H", "2i", 0.0528, 0.5941, 0.0862], ["H", "2i", 0.1102, 0.666, 0.8454], ["H", "2i", 0.1935, 0.4794, 0.7618], ["H", "2i", 0.1928, 0.3646, 0.5216], ["H", "2i", 0.221, 0.2043, 0.3026], ["H", "2i", 0.2794, 0.1979, 0.5883], ["H", "2i", 0.2732, 0.3521, 0.0708], ["H", "2i", 0.3636, 0.7907, 0.5152], ["H", "2i", 0.3994, 0.4366, 0.2289], ["H", "2i", 0.3761, 0.7994, 0.6831], ["H", "2i", 0.4419, 0.5499, 0.1062], ["H", "2i", 0.4351, 0.6182, 0.5794], ["C", "2i", 0.0538, 0.5481, 0.7774], ["C", "2i", 0.1229, 0.5536, 0.1711], ["C", "2i", 0.1937, 0.2294, 0.5038], ["C", "2i", 0.3085, 0.1748, 0.3876], ["C", "2i", 0.3218, 0.4681, 0.1423], ["C", "2i", 0.4511, 0.7548, 0.5969], ["P", "2i", 0.1812, 0.8815, 0.2344], ["O", "2i", 0.1998, 0.706, 0.2702], ["O", "2i", 0.2947, 0.9912, 0.3666], ["S", "2i", 0.1284, 0.0768, 0.8174], ["S", "2i", 0.3289, 0.92, 0.0809]], "relaxed_in": "r²SCAN+rVV10", "before_relaxation": {"source": "a measured one from the Crystallography Open Database", "space_group": "P-1", "cell": {"a": 6.312, "b": 8.423, "c": 10.904, "alpha": 100.32, "beta": 96.64, "gamma": 98.79}, "sites": [["Pt", "1a", 0, 0, 0], ["H", "2i", 0.0133, 0.438, 0.2991], ["H", "2i", 0.0547, 0.1783, 0.4875], ["H", "2i", 0.0619, 0.5928, 0.0897], ["H", "2i", 0.0931, 0.645, 0.8409], ["H", "2i", 0.1696, 0.4868, 0.7709], ["H", "2i", 0.2286, 0.3422, 0.5254], ["H", "2i", 0.2348, 0.2079, 0.3151], ["H", "2i", 0.2767, 0.1827, 0.5734], ["H", "2i", 0.2807, 0.3898, 0.0895], ["H", "2i", 0.3751, 0.8029, 0.5282], ["H", "2i", 0.3879, 0.474, 0.2291], ["H", "2i", 0.3934, 0.7981, 0.6735], ["H", "2i", 0.4232, 0.5677, 0.1174], ["H", "2i", 0.4236, 0.6431, 0.5754], ["C", "2i", 0.0465, 0.5416, 0.7814], ["C", "2i", 0.1248, 0.5659, 0.1692], ["C", "2i", 0.2084, 0.2235, 0.5039], ["C", "2i", 0.3099, 0.1727, 0.3878], ["C", "2i", 0.3212, 0.493, 0.1496], ["C", "2i", 0.4488, 0.7619, 0.5959], ["P", "2i", 0.1743, 0.888, 0.2318], ["O", "2i", 0.1938, 0.7164, 0.266], ["O", "2i", 0.2827, 0.9932, 0.364], ["S", "2i", 0.1289, 0.0819, 0.8242], ["S", "2i", 0.3246, 0.9368, 0.0868]]}}, "measured": ["Measured at 223 K: a = 6.312 Å, b = 8.423 Å, c = 10.904 Å, α = 100.32°, β = 96.64° and γ = 98.79° (Kuan and Tiekink, Zeitschrift für Kristallographie - New Crystal Structures 219, 477, 2004; COD 8100223). The relaxed volume is 5.8% smaller. In the measured cell, the relaxed fractional coordinates put every atom but H within 0.22 Å of its measured place, and every H within 0.34 Å. A measured place of H is often rough, above all where it was found with X-rays, which hardly see H and put it too near the atom that it is bonded to."], "notes_on_the_results": {"notes": ["DFT reaches this structure both by itself and after a learned potential has taken the relaxation's first steps. No distortion of lower symmetry was looked for, except any that an order of spins or orbitals brings, so the crystal may be unstable against one.", "Its volume ends 6% smaller than in the measured structure from which it began. The calculation leaves out thermal and zero-point expansion.", "Through its 4 S, Pt shares edges with 2 P. Through its 2 O and 2 S, P shares an edge with 1 Pt. That count leaves out C.", "The strongest bonds, judged by their lengths, form separate PtH₂₈C₁₂P₂O₄S₄ groups, and the shortest contact between those is H–H at 2.16 Å. Between atoms other than H it is S–S at 3.18 Å.", "The formation energy is relative to fcc Pt, H₂ molecules, graphite, black P (measured enthalpies usually start from red P or else from white P, which lies higher), O₂ molecules and orthorhombic S₈.", "No moments survive from a start with parallel spins.", "The band gap is indirect, from Γ to the zone-boundary point k = (0.5, 0, −0.5). The least direct gap lies at the zone-boundary point k = (0, 0, 0.5). Here k is in the reciprocal axes of the conventional cell."]}, "run_times": {"relaxation_and_ground_state": ["The learned potential PET-MAD, first guess at the structure, which DFT may not use (51 atoms): 32 s on 4 vCPUs (AMD EPYC).", "r²SCAN+rVV10 single point, 3 runs (51 atoms): from 5 s (12 k-points) to 13 s (16 k-points, spin-polarised) on 16 vCPUs (AMD EPYC), summing to 28 s.", "r²SCAN+rVV10 relaxation, 5 runs (51 atoms): from 13 s (24 k-points, 2 steps) to 44 s (16 k-points, 14 steps) on 16 vCPUs (AMD EPYC), summing to 2.0 min.", "r²SCAN+rVV10 single point with band energies, 2 runs (51 atoms, 24 k-points): 16 s (bands at 51 k-points) and 24 s (bands at 107 k-points) on 16 vCPUs (AMD EPYC).", "r²SCAN+rVV10+SOC single point with band energies (51 atoms, 12 k-points, bands at 13 k-points): 32 s on 16 vCPUs (AMD EPYC).", "Together these used 61 vCPU-minutes."]}}